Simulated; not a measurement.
{"formula": "Rb3Cd2FeCl9", "space_group": "C2/m", "property": "refractive index and optical absorption", "method": {"name": "r²SCAN+U+rVV10 by independent particles, moved to HSE06's gap, without excitons, local fields, phonons or spin–orbit coupling", "program": "dft", "known_error": "We have no test on magnets, and in our tests on 54 other crystals with direct gaps over 1.2 eV, it missed the refractive index measured below the gap by 3% on average."}, "notes": ["In a magnet one shift for all transitions is crude, and those within an ion's own shell, which colour many such crystals, are missing.", "The onsets share the error of HSE06's gap. In our tests on 44 magnetic insulators of 3d metals, HSE06 missed the measured gap, mostly an edge of absorption, by 0.7 eV on average, and was usually too wide.", "The remaining notes are on the crystal's structure and ground state.", "In our tests on five chlorides and bromides, the gap in r²SCAN with a U was up to 1.5 eV too narrow.", "r²SCAN+U+rVV10 can choose the wrong magnetic order, or give one to a crystal that really has none.", "With a U, an order of the d orbitals can distort a crystal far more than it really does."], "structure": {"cell": {"a": 12.493, "b": 7.219, "c": 8.825, "beta": 90.19}, "sites": [["Rb", "2a", 0, 0, 0], ["Rb", "4i", 0.3318, 0, 0.6686], ["Cd", "4i", 0.334, 0, 0.1742], ["Fe", "2c", 0, 0, 0.5], ["Cl", "2b", 0, 0.5, 0], ["Cl", "4e", 0.25, 0.25, 0], ["Cl", "4i", 0.1693, 0, 0.3484], ["Cl", "8j", 0.0747, 0.2421, 0.6649]], "relaxed_in": "r²SCAN+U+rVV10 (U = 2.5 eV on Fe)", "starting_structure": "a calculated one from the Alexandria database"}, "values": {"refractive_index_at_long_wavelengths": 1.79, "electronic_permittivity": 3.19, "refractive_index_at_589_nm": 1.82, "birefringence_at_long_wavelengths": 0.006, "birefringence_at_589_nm": 0.007, "abbe_number": 29, "onset_of_direct_absorption_at_1_per_μm_eV": 4.15, "onset_above_band_gap_eV": 1.4, "onset_of_direct_absorption_at_10_per_μm_eV": 4.63, "direct_absorption_at_589_nm_per_μm": 0, "efficiency_of_an_ideal_solar_cell_0.5_μm_thick_by_direct_absorption_percent": 0.1}, "ground_state": {"method": "r²SCAN+U+rVV10", "program": "dft", "energy_above_hull_meV_per_atom": 21, "magnetic_order": "antiferromagnetic"}, "notes_on_the_results": {"notes": ["Every transition is moved up by 0.43 eV, which makes the least direct gap 2.80 eV, as in HSE06. The band gap in HSE06 is 2.75 eV, and without phonons nothing is absorbed between the two.", "The transition across r²SCAN+U+rVV10's least direct gap is forbidden or nearly so: its Kane energy 2|p|²/m is under 0.01 eV. The first transition at that point whose mean Kane energy is 1 eV or more lies 1.35 eV higher.", "Direct absorption that is under 1 per μm, but can still matter in a thick piece, begins at the least direct gap of 2.80 eV.", "The polarisations' onsets lie close together: their spread, from where one reaches 1 per μm to where all do, is 0.02 eV.", "Up to 10 eV, the mean ε₂, smoothed by 0.1 eV, has a peak of 1.4 at 5.3 eV.", "Sunlight (AM1.5G) offers 3.5 mA/cm² above the band gap of 2.75 eV, of which a film 500 nm thick on a mirror, with no reflection at its front, absorbs 0.0 by direct transitions. With only the radiative loss of a perfect absorber with that gap, a film's efficiency would be 0.1%.", "The remaining notes are on the crystal's structure and ground state.", "The crystal's relaxation began in space group P-3m1 with 15 atoms in the primitive cell, and didn't keep that symmetry."]}, "run_times": {"this_property": ["HSE06 single point with band energies, 2 runs (30 atoms, 12 k-points, bands at 6 k-points, spin-polarised): 2.0 to 3.3 min each on 32 vCPUs (Intel Xeon).", "PBEsol+U single point, 2 runs (30 atoms, 4 k-points, spin-polarised): 32 to 52 s each on 4 vCPUs (Intel Xeon).", "PBEsol+U search for the lowest filling of the orbitals (30 atoms, 4 k-points, spin-polarised, light settings): 3.4 min on 4 vCPUs (Intel Xeon).", "r²SCAN+U+rVV10 single point with independent-particle optics (30 atoms, 64 k-points, 32-point k-mesh for the optics, 299 bands, k·p interpolation between the k-points, spin-polarised): 4.4 min on 16 vCPUs (Intel Xeon).", "r²SCAN+U+rVV10 single point with independent-particle optics (30 atoms, 64 k-points, 1 k-point for the optics, 63 empty bands, spin-polarised): 8.2 min on 16 vCPUs (Intel Xeon).", "Together these used 6.5 vCPU-hours."]}}